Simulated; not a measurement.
{"formula": "Ba2P2S6", "space_group": "P2_1/c", "property": "band gap under pressure", "method": {"name": "r²SCAN+rVV10, from cells of slightly less and more volume with the shape and atoms relaxed, at 0 K", "program": "dft", "known_error": "In our tests of r²SCAN on nine mostly stiff crystals without moments, the gap's dE/d ln V was on average 1.0 eV from the measured one and its dE/dP 7 meV per GPa, though a soft crystal's error per GPa can be many times that."}, "notes": ["The remaining notes are on the crystal's structure and ground state.", "The gap in r²SCAN+rVV10 is typically 20 to 30% too narrow, by our tests."], "values": {"gap_slope_with_pressure_meV_per_GPa": 47.2, "gap_slope_with_log_volume_eV": -1.25, "least_direct_gap_slope_with_log_volume_eV": -1.25, "hydrostatic_bulk_modulus_GPa": 26.5}, "structure": {"cell": {"a": 6.737, "b": 7.566, "c": 11.957, "beta": 123.18}, "sites": [["Ba", "4e", 0.2101, 0.0933, 0.2497], ["P", "4e", 0.1067, 0.6155, 0.0609], ["S", "4e", 0.1371, 0.2054, 0.9624], ["S", "4e", 0.283, 0.7024, 0.9784], ["S", "4e", 0.3136, 0.5268, 0.2507]], "relaxed_in": "r²SCAN+rVV10", "starting_structure": "a measured one from the Crystallography Open Database"}, "ground_state": {"method": "r²SCAN+rVV10", "program": "dft", "energy_above_hull_meV_per_atom": 0, "band_gap_eV": 3.55, "magnetic_order": "none"}, "notes_on_the_results": {"notes": ["With 2% less and more volume (steps of 0.02 in ln V), and the shape and atoms relaxed, the pressure changes by +0.56 and −0.50 GPa, which is a bulk modulus of 26.5 GPa. Each 1% of volume changes a by 0.23%, b by 0.73% and c by 0.07%, and the angles too.", "The r²SCAN+rVV10 gap changes by +25 meV when squeezed and by −25 meV when stretched, so dE/d ln V is −1.25 eV and dE/dP is 47.2 meV per GPa.", "The gap stays direct, so the least direct gap has nearly the same slope."]}, "run_times": {"this_property": ["r²SCAN+rVV10 relaxation in a fixed cell, 7 runs (20 atoms, 72 k-points): from 34 s (3 steps) to 2.1 min (6 steps) on 16 vCPUs, summing to 7.1 min.", "r²SCAN+rVV10 single point with band energies, 3 runs (20 atoms, 24 k-points, bands at 39 k-points): 13 s each on 16 vCPUs (AMD EPYC), summing to 39 s.", "Together these used 2.1 vCPU-hours."]}}